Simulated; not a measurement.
{"material": "Fm-3m Ni(100) on Fm-3m TiC(100)", "family": "joints between two conductors", "design": {"substrate": "TiC", "film": "Ni", "fit": 1}, "method": "One abrupt interface between two stoichiometric slabs in vacuum, at 0 K, with the film strained to the substrate. Indices are on the axes of each space group's standard setting. Each crystal was relaxed beforehand in r²SCAN+rVV10 in VASP. The learned potential PET-MAD ranked its faces and endings, and with D3 chose the arrangement, and but for magnetic metals and some other magnets set the film's thinning and inner displacements and each slab's far face, which DFT holds as they are. r²SCAN+rVV10 in our DFT code (PAW, 480 eV, dipole correction) relaxed up to 6 Å on each side of the interface, and the same atoms of each slab alone, for up to three pairs of endings. The values are those of the pair with the highest work of separation less the cost of its two cuts, which is the potential's less what the bare slabs gain in DFT.", "check_against_measurements": {"summary": "The works were compared with published values for 30 pairs. The 6 pairs of solid elements, whose values rest on estimated surface energies, were 0.27 J/m² off (root mean square), but the 24 of a metal on a carbide, nitride or boride, mostly measured as liquid drops and then raised by 28% (the median by which the solid metals' calculated surface energies exceed their liquids' measured surface tensions), were 1.3 J/m² too high on average, and their differences hardly beat predicting none (1.15 against 1.26 J/m²). The work functions of 41 faces, nearly all of elements, were 0.31 eV off, and 0.11 eV too low on average. Works between other compounds, and the distance, are unchecked. About a fifth of the library was added after this comparison: most of its magnets, ordered alloys and semimetals, every crystal of over 24 atoms, and those with Pr, Nd or a noble gas.", "properties": {"work of separation": {"bar": "missed, with an error in a change of 1.18 J/m², against a bar of 0.45 and 1.44 for predicting no change", "least_change_taken_as_resolved": "1.45 J/m²"}, "contact potential": {"bar": "missed, with an error in a change of 0.41 eV, against a bar of 0.30 and 0.82 for predicting no change", "least_change_taken_as_resolved": "0.45 eV"}}}, "warnings": ["Nothing tests how far the two crystals would react in time, or whether this interface could be grown. Other faces, endings or oxygen contents can give very different values."], "substrate": {"formula": "TiC", "space_group": "Fm-3m", "lattice_lengths_A": [4.326, 4.326, 4.326], "face": "(100)", "cells_in_the_ending": 1, "outer_planes_before_relaxing": "TiC, TiC at 2.2 Å", "on_the_relaxed_bare_face": "each element's outermost atom lies at a depth of 0.0 Å for C and 0.1 Å for Ti", "bare_work_function_eV": 4.58}, "film": {"formula": "Ni", "space_group": "Fm-3m", "lattice_lengths_A": [3.469, 3.469, 3.469], "face": "(100)", "cells_in_the_ending": 1, "outer_planes_before_relaxing": "Ni, Ni at 1.7 Å", "note": "The lattice lengths are the unstrained crystal's, and the bare levels the strained film's.", "bare_work_function_eV": 5.12}, "fit": "8 cells of Ni(100) on 5 of TiC(100), with [010] along [01-3], in 46.8 Å² and 116 atoms; the film is strained by −1.4% and −1.4% in the plane and +1.6% along its normal", "values": {"work_of_separation_J_per_m2": 3.5, "shortest_distance_across_A": 1.99, "contact_potential_eV": 0.54}, "standard_errors": {}, "definitions": {"work_of_separation_J_per_m2": "The energy to part the interface into two relaxed slabs, with the film still strained.", "shortest_distance_across_A": "The shortest distance between an atom of the substrate and one of the film.", "contact_potential_eV": "The film's work function less the substrate's, on the bare faces that join."}, "search": ["the learned potential PET-MAD, with D3's dispersion, relaxed 32 placings, and has a work of separation of 4.00 J/m² for this one", "TiC ends, before relaxing and in one cell of its face, in TiC, TiC at 2.2 Å", "in the search, ferromagnetic Ni kept its bulk's structure throughout"], "other_endings": [], "bonding": "shortest distance across 1.99 Å (Ni–C, the film's atom first); contacts within 1.17 times their covalent radii and 0.7 Å of both atoms' shortest: Ni–C 17.1 per nm² at 1.99–2.09 Å, Ni–Ti 25.6 per nm² at 2.38–2.69 Å", "structure": {"cell_A": [[3.059, 6.118, 0.0], [-6.118, 3.059, 0.0], [0.0, 0.0, 38.4]], "symbols": "Ti C Ti C Ti C Ti C Ti C Ti C Ti C Ti C Ti C Ti C Ti C Ti C Ti C Ti C Ti C Ti C Ti C Ti C Ti C Ti C Ti C Ti C Ti C Ti C Ti C Ti C Ti C Ti C Ti C Ti C Ni Ni Ni Ni Ni Ni Ni Ni Ni Ni Ni Ni Ni Ni Ni Ni Ni Ni Ni Ni Ni Ni Ni Ni Ni Ni Ni Ni Ni Ni Ni Ni Ni Ni Ni Ni Ni Ni Ni Ni Ni Ni Ni Ni Ni Ni Ni Ni Ni Ni Ni Ni Ni Ni Ni Ni", "substrate_atoms": 60, "positions_from_the_learned_potential_A": [[-1.53, 4.59, 7.62], [-3.06, 3.06, 7.52], [-3.06, 3.06, 9.71], [-1.53, 4.59, 9.69], [-1.53, 4.59, 11.85], [-3.06, 3.06, 11.84], [-3.05, 3.07, 14.0], [-1.53, 4.59, 14.02], [-1.53, 4.59, 16.17], [-3.07, 3.04, 16.18], [-2.98, 3.05, 18.22], [-1.56, 4.56, 18.41], [-1.53, 7.65, 7.62], [-3.06, 6.12, 7.52], [-3.06, 6.12, 9.71], [-1.53, 7.65, 9.69], [-1.53, 7.65, 11.85], [-3.06, 6.12, 11.84], [-3.07, 6.11, 14.0], [-1.53, 7.65, 14.01], [-1.53, 7.65, 16.04], [-3.05, 6.14, 16.18], [-3.14, 6.13, 18.22], [-1.53, 7.65, 19.24], [-4.59, 4.59, 7.62], [3.06, 6.12, 7.52], [-0.0, 0.0, 9.71], [-4.59, 4.59, 9.69], [-4.59, 4.59, 11.85], [3.06, 6.12, 11.84], [-0.01, 0.01, 14.0], [-4.59, 4.59, 14.02], [-4.58, 4.59, 16.17], [-3.04, 9.17, 16.18], [0.01, 0.08, 18.22], [-4.55, 4.62, 18.41], [1.53, 4.59, 7.62], [-0.0, 3.06, 7.52], [-0.0, 3.06, 9.71], [1.53, 4.59, 9.69], [1.53, 4.59, 11.85], [-0.0, 3.06, 11.84], [-0.0, 3.06, 14.02], [1.53, 4.59, 14.02], [1.53, 4.59, 16.17], [0.0, 3.06, 16.18], [0.0, 3.06, 18.25], [1.5, 4.62, 18.41], [-1.53, 1.53, 7.62], [-0.0, 6.12, 7.52], [-0.0, 6.12, 9.71], [-1.53, 1.53, 9.69], [-1.53, 1.53, 11.85], [-0.0, 6.12, 11.84], [0.01, 6.11, 14.0], [-1.53, 1.53, 14.02], [-1.53, 1.52, 16.17], [-0.02, 6.12, 16.18], [-0.01, 6.03, 18.22], [-1.5, 1.49, 18.41], [-1.53, 3.82, 30.88], [-0.0, 3.06, 29.12], [-1.53, 3.82, 27.36], [-0.0, 3.06, 25.6], [-1.53, 3.82, 23.84], [-0.0, 3.06, 22.08], [-1.53, 3.82, 20.31], [-0.0, 6.88, 30.88], [1.53, 6.12, 29.12], [-0.0, 6.88, 27.36], [1.53, 6.12, 25.6], [-0.0, 6.88, 23.84], [1.53, 6.12, 22.08], [-0.0, 6.88, 20.31], [-0.77, 1.53, 30.88], [-5.35, 3.82, 29.12], [-0.77, 1.53, 27.36], [-5.35, 3.82, 25.6], [-0.77, 1.53, 23.84], [-5.35, 3.82, 22.08], [-0.77, 1.53, 20.31], [-4.59, 5.35, 30.88], [-3.06, 4.59, 29.12], [-4.59, 5.35, 27.36], [-3.06, 4.59, 25.6], [-4.59, 5.35, 23.84], [-3.06, 4.59, 22.08], [-4.59, 5.35, 20.31], [0.76, 4.59, 30.88], [-3.83, 6.88, 29.12], [0.76, 4.59, 27.36], [-3.83, 6.88, 25.6], [0.76, 4.59, 23.84], [-3.83, 6.88, 22.08], [0.76, 4.59, 20.31], [-3.06, 8.41, 30.88], [-1.53, 7.65, 29.12], [-3.06, 8.41, 27.36], [-1.53, 7.65, 25.6], [-3.06, 8.41, 23.84], [-1.53, 7.65, 22.08], [-3.06, 8.41, 20.31], [-3.83, 3.06, 30.88], [-2.3, 2.29, 29.12], [-3.83, 3.06, 27.36], [-2.3, 2.29, 25.6], [-3.83, 3.06, 23.84], [-2.3, 2.29, 22.08], [-3.83, 3.06, 20.31], [-2.3, 6.12, 30.88], [-0.77, 5.35, 29.12], [-2.3, 6.12, 27.36], [-0.77, 5.35, 25.6], [-2.3, 6.12, 23.84], [-0.77, 5.35, 22.08], [-2.3, 6.12, 20.31]], "relaxed_positions_A": [[-1.53, 4.59, 7.62], [-3.06, 3.06, 7.52], [-3.06, 3.06, 9.71], [-1.53, 4.59, 9.69], [-1.53, 4.59, 11.85], [-3.06, 3.06, 11.84], [-3.05, 3.07, 13.98], [-1.53, 4.59, 14.02], [-1.53, 4.6, 16.15], [-3.07, 3.04, 16.18], [-3.0, 3.05, 18.26], [-1.55, 4.55, 18.36], [-1.53, 7.65, 7.62], [-3.06, 6.12, 7.52], [-3.06, 6.12, 9.71], [-1.53, 7.65, 9.69], [-1.53, 7.65, 11.85], [-3.06, 6.12, 11.84], [-3.07, 6.11, 13.98], [-1.53, 7.65, 14.02], [-1.53, 7.65, 16.03], [-3.05, 6.14, 16.18], [-3.12, 6.13, 18.26], [-1.53, 7.65, 19.18], [-4.59, 4.59, 7.62], [3.06, 6.12, 7.52], [-0.0, 0.0, 9.71], [-4.59, 4.59, 9.69], [-4.59, 4.59, 11.85], [3.06, 6.12, 11.84], [-0.01, 0.01, 13.98], [-4.58, 4.59, 14.02], [-4.59, 4.58, 16.15], [-3.04, 9.16, 16.18], [0.01, 0.06, 18.26], [-4.57, 4.63, 18.36], [1.53, 4.59, 7.62], [-0.0, 3.06, 7.52], [-0.0, 3.06, 9.71], [1.53, 4.59, 9.69], [1.53, 4.59, 11.85], [-0.0, 3.06, 11.84], [-0.0, 3.06, 14.01], [1.53, 4.59, 14.02], [1.54, 4.59, 16.15], [0.0, 3.06, 16.15], [0.0, 3.06, 18.21], [1.49, 4.61, 18.36], [-1.53, 1.53, 7.62], [-0.0, 6.12, 7.52], [-0.0, 6.12, 9.71], [-1.53, 1.53, 9.69], [-1.53, 1.53, 11.85], [-0.0, 6.12, 11.84], [0.01, 6.11, 13.98], [-1.53, 1.53, 14.02], [-1.54, 1.53, 16.15], [-0.02, 6.13, 16.18], [-0.01, 6.06, 18.26], [-1.49, 1.51, 18.36], [-1.53, 3.82, 30.92], [-0.0, 3.06, 29.16], [-1.53, 3.82, 27.4], [-0.0, 3.06, 25.64], [-1.52, 3.83, 23.87], [-0.0, 3.06, 22.04], [-1.53, 3.91, 20.24], [-0.0, 6.88, 30.92], [1.53, 6.12, 29.16], [-0.0, 6.88, 27.4], [1.53, 6.12, 25.64], [0.01, 6.88, 23.88], [1.53, 6.12, 22.1], [-0.02, 6.96, 20.46], [-0.77, 1.53, 30.92], [-5.35, 3.82, 29.16], [-0.77, 1.53, 27.4], [-5.35, 3.82, 25.64], [-0.77, 1.54, 23.87], [-5.4, 3.85, 22.13], [-0.85, 1.53, 20.24], [-4.59, 5.35, 30.92], [-3.06, 4.59, 29.16], [-4.59, 5.35, 27.4], [-3.06, 4.59, 25.64], [-4.6, 5.34, 23.87], [-3.06, 4.59, 22.1], [-4.59, 5.27, 20.24], [0.76, 4.59, 30.92], [-3.82, 6.88, 29.16], [0.76, 4.59, 27.4], [-3.82, 6.88, 25.64], [0.77, 4.57, 23.87], [-3.85, 6.84, 22.13], [0.85, 4.59, 20.24], [-3.06, 8.41, 30.92], [-1.53, 7.65, 29.16], [-3.06, 8.41, 27.4], [-1.53, 7.65, 25.64], [-3.07, 8.41, 23.88], [-1.53, 7.65, 22.23], [-3.04, 8.33, 20.46], [-3.82, 3.06, 30.92], [-2.29, 2.29, 29.16], [-3.82, 3.06, 27.4], [-2.29, 2.29, 25.64], [-3.82, 3.07, 23.88], [-2.27, 2.34, 22.13], [-3.91, 3.04, 20.46], [-2.29, 6.12, 30.92], [-0.77, 5.35, 29.16], [-2.29, 6.12, 27.4], [-0.77, 5.35, 25.64], [-2.3, 6.1, 23.88], [-0.72, 5.33, 22.13], [-2.21, 6.14, 20.46]], "largest_force_eV_per_A": 0.042}, "run_times": ["structure search with the learned potential PET-MAD and D3 (116 atoms): 183 s on 16 vCPUs (AMD EPYC).", "r²SCAN+rVV10 relaxation of a slab in our DFT code, 3 runs (56 to 116 atoms): 20 to 566 s each on 16 vCPUs (AMD EPYC).", "r²SCAN+rVV10 single point of a slab in our DFT code (116 atoms): 643 s on 60 vCPUs (AMD EPYC).", "r²SCAN+rVV10 single point of a slab in our DFT code, 2 runs (56 to 60 atoms): 88 to 475 s each on 16 vCPUs (AMD EPYC)."]}